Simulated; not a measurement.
{"material": "amorphous Nb₃₅Ta₂₄Ti₁₆Te₂₅ oxide", "nominal_atomic_percent": {"Nb": 10.62, "O": 69.65, "Ta": 7.28, "Te": 7.59, "Ti": 4.86}, "how_its_cells_were_made": "The learned potential PET-MAD-S 1.6 cooled 6 melts of about 100 atoms (starting temperature 3300 to 4500 K) at 72 to 99 K/ps, with its pressure corrected to DFT's, to 45% of their starting temperature, and then to 300 K in a few ps. VASP, in r²SCAN+rVV10 without spin, then relaxed each glass's atoms and volume at 0 K. Springs kept the hot anions from pairing. So fast a quench leaves more disorder than a real glass has, and the composition may really crystallise or unmix.", "cell": "Number 2 of 6. One cell's values scatter about the glass's.", "atoms_in_the_cell": {"Nb": 10, "O": 69, "Ta": 8, "Te": 7, "Ti": 5}, "structure": {"method": "A learned potential's quench, last relaxed in r²SCAN+rVV10 by our DFT code.", "cubic_cell_side_angstrom": 11.201, "positions_angstrom": {"Nb": [[3.2, 1.41, 3.64], [9.78, 4.66, 7.7], [6.26, 4.32, 1.61], [3.17, 10.18, 9.88], [1.88, 9.89, 1.54], [8.76, 0.16, 0.41], [7.18, 10.76, 6.25], [0.94, 5.38, 9.82], [10.91, 2.22, 10.62], [11.18, 10.15, 9.13]], "O": [[4.34, 5.69, 5.68], [10.15, 10.88, 1.3], [2.07, 3.1, 7.19], [7.76, 4.32, 0.23], [8.35, 4.89, 8.88], [0.8, 1.9, 0.86], [7.45, 0.09, 1.87], [7.94, 5.17, 2.57], [10.26, 0.48, 9.85], [10.75, 3.99, 0.93], [5.33, 3.28, 6.73], [3.43, 9.28, 0.41], [8.53, 9.65, 5.47], [1.22, 1.76, 9.44], [5.15, 4.76, 3.1], [4.72, 0.19, 2.7], [6.68, 2.57, 2.19], [1.78, 9.6, 8.65], [0.61, 6.82, 10.81], [10.14, 9.41, 7.76], [4.5, 8.41, 5.35], [1.32, 5.29, 5.23], [9.16, 6.36, 11.07], [1.82, 1.26, 5.17], [6.89, 6.96, 5.28], [0.5, 8.7, 1.72], [6.82, 4.48, 5.02], [2.56, 5.54, 8.92], [1.61, 5.36, 2.46], [8.97, 0.41, 6.84], [4.69, 9.34, 9.1], [6.33, 6.28, 0.71], [8.23, 2.98, 7.13], [5.96, 8.8, 0.08], [3.18, 9.02, 2.9], [7.54, 1.28, 4.82], [8.91, 3.52, 4.3], [2.0, 0.2, 2.66], [10.48, 6.47, 1.95], [3.07, 2.62, 2.14], [9.07, 1.98, 0.13], [0.81, 3.06, 3.56], [8.75, 7.38, 3.76], [10.44, 8.96, 10.33], [3.64, 0.69, 9.98], [3.92, 6.7, 10.79], [0.45, 0.22, 7.22], [10.28, 5.33, 4.11], [3.25, 0.5, 7.48], [10.8, 3.79, 9.5], [3.13, 3.31, 4.71], [2.08, 4.31, 11.12], [3.68, 10.95, 4.85], [11.08, 5.87, 8.18], [6.39, 0.93, 7.44], [7.33, 7.48, 9.34], [1.41, 10.51, 10.99], [6.69, 9.46, 7.48], [5.73, 5.22, 9.39], [9.04, 5.62, 6.33], [7.72, 10.5, 10.1], [6.21, 10.54, 4.6], [4.0, 3.17, 9.15], [6.13, 8.6, 2.88], [10.3, 0.87, 4.76], [8.67, 8.58, 1.28], [10.67, 3.28, 6.41], [4.8, 4.05, 0.48], [5.08, 2.13, 4.17]], "Ta": [[6.58, 9.17, 9.48], [4.0, 4.83, 10.09], [8.32, 5.58, 4.5], [1.41, 3.5, 1.82], [6.4, 0.98, 3.23], [5.0, 4.04, 4.9], [1.32, 3.47, 5.5], [9.18, 2.19, 5.47]], "Te": [[4.86, 7.56, 0.98], [10.3, 10.41, 6.01], [0.51, 6.39, 3.61], [5.4, 7.12, 6.37], [8.03, 8.96, 3.04], [2.18, 10.86, 6.21], [6.54, 2.71, 8.02]], "Ti": [[2.73, 1.99, 8.56], [10.3, 7.82, 0.61], [7.37, 5.8, 10.16], [4.59, 9.54, 3.85], [9.29, 5.08, 1.19]]}}, "density": {"method": "The volume that VASP's r²SCAN+rVV10 gave after the learned potential's quench.", "known_error": "It was 4% from the measured density (root mean square) in 45 oxide glasses and dense films.", "g_per_cm3": 5.45}, "thermal_conductivity": {"method": "Calculated by the harmonic theory of Allen and Feldman, in r²SCAN+rVV10 without spin, by our plane-wave PAW DFT code. That relaxed the cell's atoms again at its volume, to 0.003 eV/Å, and found its force constants by perturbation theory, at 500 eV and Γ. They were interpolated to 4×4×4 wavevectors, with the long-ranged forces of the Born charges. A mode's diffusivity sums its couplings to the others by the heat flux, and we gave that sum's delta function a Gaussian's standard deviation of 1.1 meV, which is four spacings of the lower half of the modes. The modes have Bose–Einstein statistics, and the structure is frozen at every temperature. Anharmonicity, the long free paths of sound waves, any electrons' heat and a film's interfaces are left out.", "known_error": "It usually reads low, and it failed its check on films. For about 55 bulk oxide glasses at room temperature, it gave a median 0.8 of the measured value, and 0.65 to 1.1 for eight in ten. About a quarter of those were measured as diffusivities, which we multiplied by our own heat capacities. For 19 oxide and nitride films the median was 0.8 too, but that range was 0.5 to 1.6, and it predicted the changes between one laboratory's films no better than assuming none. In–Zn and In–Ga–Zn oxides read 0.45 to 0.75, and no oxide of Hf or Zr could be checked. Other temperatures are nearly unchecked, and the cold values can be much lower still, as Si₃N₄'s was at 100 K.", "at_300_k_w_per_m_k": 0.657, "along_x_y_and_z_at_300_k_w_per_m_k": [0.705, 0.609, 0.656], "by_temperature_w_per_m_k": {"100 K": 0.323, "150 K": 0.449, "200 K": 0.541, "250 K": 0.608, "300 K": 0.657, "400 K": 0.72, "500 K": 0.757, "600 K": 0.779}}, "dielectric_response": {"method": "Perturbation theory in r²SCAN+rVV10 by our DFT code, on a shifted 2×2×2 mesh, with the ions' part from the harmonic modes at Γ. One soft mode can dominate that part in a cell.", "known_error": "These weren't themselves checked against measurements. In 356 oxide cells both constants were a median 2% above those of a method in VASP, whose static constant erred by about 25% against measured oxides. That one was 1.6 to 1.8 times too high for five of nine films with much La or Zr, and only 0.4 to 0.6 of the four highest measured constants, those of Nb₂O₅, SrTa₂O₆, LaLuO₃ and a bismuth borate.", "electronic_dielectric_constant": 4.6, "static_dielectric_constant": 26.8, "mean_born_charges_e": {"Nb": 5.96, "O": -2.48, "Ta": 6.66, "Te": 4.31, "Ti": 5.68}}, "run_times": ["r²SCAN+rVV10 relaxation, perturbation theory with a field and Allen–Feldman sums in our DFT code (99 atoms): 585 s on 16 vCPUs (AMD EPYC)."]}